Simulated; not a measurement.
{"formula": "MgGeP", "space_group": "R-3m", "property": "Bader charges", "method": {"name": "r²SCAN, with Bader's analysis of the density", "program": "our DFT code", "known_error": "In our tests on over 100 crystals, our DFT code's and VASP's mean charges of an element differed by 0.01 e in the median, and by about 0.3 e at most, in perchlorates, where our DFT code's match a calculation with all the electrons."}, "notes": ["A Bader charge is not an oxidation state: in a salt it's usually smaller, and in an alloy it also counts how the atoms share the space.", "Our own script averages the atoms' charges, and gives any maximum of the density on a bond between two like atoms of a non-metal or metalloid to those atoms.", "Electrons between the atoms, as in an electride, count as an atom's unless the density has a maximum there."], "structure": {"cell": {"a": 4.255, "c": 25.859}, "sites": [["Mg", "6c", 0, 0, 0.1237], ["Ge", "6c", 0, 0, 0.3184], ["P", "6c", 0, 0, 0.2284]], "relaxed_in": "r²SCAN", "starting_structure": "a calculated one from the Alexandria database"}, "values": {"mean_charges_e": {"Mg": 1.62, "Ge": 0.21, "P": -1.83}, "mean_basin_volumes_Å3": {"Mg": 6.7, "Ge": 23.0, "P": 37.9}}, "ground_state": {"method": "r²SCAN", "program": "our DFT code", "energy_above_hull_meV_per_atom": 96, "magnetic_order": "none"}, "run_times": {"this_property": ["Our DFT code, r²SCAN single point with Bader charges (6 atoms, 722 k-points): 12 s on 4 vCPUs (AMD EPYC)."]}}